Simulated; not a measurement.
{"formula": "Hf3ZrO8", "space_group": "P-1", "property": "surface energy and band edges", "of": {"face": "(1 0 2)", "termination": "4 O, with 2 O at 0.13 Å beneath it as cut"}, "method": {"name": "r²SCAN on a slab, with HSE06 for the band edges that are marked so", "program": "dft", "known_error": "In our tests on ten faces, ionisation energies were on average 0.4 eV off in HSE06 and 0.8 in r²SCAN, and up to 1.1 and 1.7 too low (MgO), and seven faces' affinities 0.3 and 0.4 eV off on average, and up to 0.9 and 1.2; the surface energy is untested."}, "notes": ["The band edges are the crystal's own, and leave out the face's states in the gap.", "The cut breaks 10.4 Hf–O (2.05 to 2.25 Å) and 5.2 Zr–O (2.15 to 2.26 Å) bonds per nm², for the two new faces together.", "The slab is bare and stoichiometric. A learned potential (PET-OMat) chose its cut and starting positions, from which r²SCAN relaxed it, with its middle held. A reconstruction may have been missed.", "The values leave out spin–orbit coupling.", "The remaining notes are on the crystal's structure and ground state.", "The gap in r²SCAN is typically 20 to 30% too narrow, by our tests."], "structure": {"cell": {"a": 5.124, "b": 5.304, "c": 10.385, "alpha": 89.94, "beta": 89.92, "gamma": 80.54}, "sites": [["Hf", "2i", 0.2232, 0.2082, 0.4791], ["Hf", "2i", 0.2236, 0.2084, 0.9794], ["Hf", "2i", 0.2244, 0.7089, 0.7712], ["Zr", "2i", 0.224, 0.7088, 0.2711], ["O", "2i", 0.0497, 0.9791, 0.1281], ["O", "2i", 0.0504, 0.4769, 0.1206], ["O", "2i", 0.0526, 0.9777, 0.6284], ["O", "2i", 0.0536, 0.4797, 0.6207], ["O", "2i", 0.4289, 0.3458, 0.8335], ["O", "2i", 0.4303, 0.342, 0.3333], ["O", "2i", 0.4306, 0.844, 0.4175], ["O", "2i", 0.4314, 0.8451, 0.9164]], "relaxed_in": "r²SCAN", "starting_structure": "an ordered model of a disordered alloy, made by putting other elements into a structure from the Materials Project or the Crystallography Open Database and relaxing it with the learned potential PET-OMat", "slab": {"atoms": 120, "thickness_A": 18.1, "surface_cell": {"a": 5.3, "b": 14.58, "gamma": 96.6}}}, "values": {"surface_energy_J_per_m2": 1.58, "ionisation_energy_eV": 6.26, "electron_affinity_eV": 1.83, "ionisation_energy_hse06_eV": 6.93, "electron_affinity_hse06_eV": 1.42, "gap_at_face_eV": 4.2, "filled_surface_states_above_valence_top_eV": 0.23, "tensile_surface_stress_averaged_over_directions_N_per_m": 0.2, "outer_atoms_move_out_from_slab_middle_A": {"O": -0.08}}, "ground_state": {"method": "r²SCAN", "program": "dft", "energy_above_hull_meV_per_atom": 0, "magnetic_order": "none"}, "run_times": {"this_property": ["The learned potential PET-OMat, first guess at the structure, which DFT may not use (24 atoms): 13 s on 4 vCPUs (AMD EPYC).", "The learned potential PET-OMat, screening and relaxations of candidate slabs, 4 runs: from 62 s (at most 128 atoms, 1 face) to 5.4 min (at most 128 atoms, 19 faces) on 16 vCPUs, summing to 11 min.", "r²SCAN relaxation in a fixed cell, 6 runs (cell with vacuum): from 44 s (72 atoms, 8 k-points, 6 steps) to 2.9 min (120 atoms, 8 k-points, 8 steps) on 16 vCPUs (AMD EPYC), summing to 9.7 min.", "r²SCAN single point, 12 runs: from 9 s (24 atoms, 56 k-points) to 78 s (120 atoms, 8 k-points, cell with vacuum) on 16 vCPUs (AMD EPYC), summing to 6.9 min.", "r²SCAN single point with band energies, 3 runs (cell with vacuum): from 2.6 min (120 atoms, 8 k-points, bands at 22 k-points) to 2.9 min (144 atoms, 6 k-points, bands at 17 k-points) on 16 vCPUs (AMD EPYC), summing to 8.2 min.", "r²SCAN single point with band energies, 2 runs (24 atoms, bands at 1 k-point): 13 s (18 k-points) and 16 s (24 k-points) on 4 vCPUs (AMD EPYC).", "HSE06 single point with band energies (24 atoms, 18 k-points, bands at 2 k-points): 26 s on 16 vCPUs (AMD EPYC).", "HSE06 single point (96 atoms, 2 k-points, cell with vacuum): 68 min on 32 vCPUs (AMD EPYC).", "HSE06 single point, 2 runs (72 atoms, 3 k-points, cell with vacuum): 94 min to 1.7 h each on 16 vCPUs (AMD EPYC).", "Together these used 98 vCPU-hours.", "These runs were for 3 cuts of its faces together."]}}